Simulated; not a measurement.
{"formula": "Fr3Mn2I8", "space_group": "R-3m", "property": "phonon spectrum", "method": {"name": "harmonic phonons by finite displacements in r²SCAN+U+rVV10", "program": "Our DFT code for the forces and phonopy 4.13 for the interpolation, with our own scripts for the force constants and sums", "known_error": "In our tests of r²SCAN, 11 of 136 crystals with a measured structure had an imaginary mode, and in 7 crystals whose lowest mode was at 20i to 73i cm⁻¹, VASP's lay within 9 cm⁻¹ of it."}, "notes": ["The electrons are smeared by 0.15 eV, which weakens any anomaly that comes from the Fermi surface.", "The zone's boundary is listed only where a wave doubles the cell.", "r²SCAN can invent an imaginary mode in a magnetic metal: in our test it gave a stable ferromagnet (hcp Co) a large one, in two programs.", "The k-points can move a metal's low modes far: in our tests a denser mesh raised one by half in one metal, and made a large imaginary one real in another.", "A negative frequency is an imaginary one.", "Wavevectors q are in the reciprocal axes of the conventional cell.", "The vibrations are calculated without spin–orbit coupling, which can shift them with such heavy atoms.", "The remaining notes are on the crystal's structure and ground state.", "Nearly all the compounds of Fr from which the hull is built are copies of like elements' compounds, so a missing competing phase is likelier than usual.", "r²SCAN+U+rVV10 can choose the wrong magnetic order, or give one to a crystal that really has none."], "caution": "Some of these results are doubtful; see the notes after them.", "structure": {"cell": {"a": 8.065, "c": 32.616}, "sites": [["Fr", "3a", 0, 0, 0], ["Fr", "6c", 0, 0, 0.2067], ["Mn", "6c", 0, 0, 0.4035], ["I", "6c", 0, 0, 0.3222], ["I", "18h", 0.1597, 0.8403, 0.1045]], "relaxed_in": "r²SCAN+U+rVV10 (U = 1.7 eV on Mn)", "starting_structure": "a guess, made by putting other elements into another crystal's structure, with its cell estimated from like compounds, by learned potentials and a fit to DFT's volumes"}, "values": {"has_imaginary_modes": null, "highest_frequency_cm-1": 222, "optical_frequencies_at_gamma_cm-1": [-11, -11, 20, 20, 21, 21, 22, 22, 26, 28, 31, 37, 37, 38, 38, 39, 41, 41, 48, 48, 53, 55, 64, 64, 65, 65, 68, 69, 128, 129, 194, 194, 195, 195, 218, 222], "frequencies_at_zone_boundary_cm-1": {"q = (0, 0, 3/2)": [-13, -13, 10, 10, 12, 12, 24, 24, 24, 24, 28, 28, 31, 36, 36, 37, 39, 39, 40, 40, 42, 42, 47, 47, 49, 64, 64, 65, 65, 68, 69, 128, 128, 195, 195, 195, 195, 219, 222], "q = (0, 1/2, 1)": [-5, -3, 6, 16, 19, 20, 22, 25, 28, 28, 30, 31, 32, 35, 36, 37, 42, 42, 42, 45, 46, 46, 47, 47, 51, 52, 54, 62, 63, 70, 70, 118, 118, 193, 194, 195, 197, 219, 219], "q = (1/2, 0, 1/2)": [-5, -2, 5, 15, 18, 20, 21, 24, 25, 25, 30, 32, 33, 34, 35, 38, 41, 42, 43, 45, 46, 47, 50, 51, 53, 54, 55, 58, 58, 72, 72, 118, 118, 193, 194, 195, 197, 218, 219]}, "dispersion_cm-1": {"(ζ, 0, 0)": {"ζ = 0": [-11, -11, 0, 0, 0, 20, 20, 21, 21, 22, 22, 26, 28, 31, 37, 37, 38, 38, 39, 41, 41, 48, 48, 53, 55, 64, 64, 65, 65, 68, 69, 128, 129, 194, 194, 195, 195, 218, 222], "ζ = 3/4*": [-11, 2, 7, 11, 18, 20, 22, 22, 24, 27, 29, 30, 31, 31, 35, 36, 39, 39, 41, 42, 44, 47, 48, 50, 52, 59, 61, 62, 63, 69, 69, 123, 124, 194, 195, 195, 196, 218, 221], "ζ = 1": [-13, -13, 7, 7, 15, 15, 23, 23, 23, 24, 24, 28, 31, 34, 36, 36, 39, 39, 40, 41, 41, 46, 47, 47, 52, 64, 64, 65, 65, 68, 69, 128, 128, 195, 195, 195, 195, 219, 222], "ζ = 3/2": [-5, -3, 6, 16, 19, 20, 22, 25, 28, 28, 30, 31, 32, 35, 36, 37, 42, 42, 42, 45, 46, 46, 47, 47, 51, 52, 54, 62, 63, 70, 70, 118, 118, 193, 194, 195, 197, 219, 219]}, "(ζ, ζ, 0)": {"ζ = 0": [-11, -11, 0, 0, 0, 20, 20, 21, 21, 22, 22, 26, 28, 31, 37, 37, 38, 38, 39, 41, 41, 48, 48, 53, 55, 64, 64, 65, 65, 68, 69, 128, 129, 194, 194, 195, 195, 218, 222], "ζ = 1/3*": [-6, -2, 3, 19, 20, 20, 23, 25, 26, 27, 27, 31, 31, 37, 37, 39, 41, 42, 42, 44, 45, 48, 48, 50, 51, 51, 52, 61, 62, 70, 71, 116, 117, 193, 193, 196, 196, 219, 219], "ζ = 1/2": [-5, -3, 6, 16, 19, 20, 22, 25, 28, 28, 30, 31, 32, 35, 36, 37, 42, 42, 42, 45, 46, 46, 47, 47, 51, 52, 54, 62, 63, 70, 70, 118, 118, 193, 194, 195, 197, 219, 219]}, "(0, 0, ζ)": {"ζ = 0": [-11, -11, 0, 0, 0, 20, 20, 21, 21, 22, 22, 26, 28, 31, 37, 37, 38, 38, 39, 41, 41, 48, 48, 53, 55, 64, 64, 65, 65, 68, 69, 128, 129, 194, 194, 195, 195, 218, 222], "ζ = 3/4*": [-12, -12, 5, 5, 16, 16, 18, 22, 22, 24, 24, 28, 31, 31, 36, 36, 39, 39, 39, 41, 41, 48, 48, 49, 54, 64, 64, 65, 65, 68, 69, 128, 129, 195, 195, 195, 195, 218, 222], "ζ = 3/2": [-13, -13, 10, 10, 12, 12, 24, 24, 24, 24, 28, 28, 31, 36, 36, 37, 39, 39, 40, 40, 42, 42, 47, 47, 49, 64, 64, 65, 65, 68, 69, 128, 128, 195, 195, 195, 195, 219, 222]}}, "density_of_states": {"bin_width_cm-1": 20, "percent_of_modes": [11, 30, 24, 11, 0, 3, 2, 0, 0, 10, 4, 1], "percent_imaginary": 3.2}, "mean_frequency_cm-1": null, "zero_point_energy_meV_per_atom": null, "vibrational_entropy_J_per_K_mol_atoms": null, "isochoric_heat_capacity_J_per_K_mol_atoms": null}, "ground_state": {"method": "r²SCAN+U+rVV10", "program": "our DFT code", "energy_above_hull_meV_per_atom": 78, "magnetic_order": "ferromagnetic", "kind_of_order_is_decided_in_this_method": false}, "notes_on_the_results": {"notes": ["The force constants are from frozen waves at 4 distinct wavevectors, on a superlattice that is at least 16 Å across. The softest waves were calculated again with more k-points. One more wave was calculated, where the interpolation was imaginary.", "It isn't settled whether any mode is imaginary. The lowest calculated mode is 13i cm⁻¹ at q = (0, 0, 3/2). That mode's stiffness is within the calculation's noise of zero. It has 63% of its kinetic energy on I and 36% on Fr, and moves the atoms mostly perpendicular to c. I moves furthest.", "The sums over the modes don't count as values, since they need every mode to be real, which is in doubt. With every imaginary mode, which is 3.2% of all, taken as a real one of the same size, the sums over the zone give a mean frequency of 67 cm⁻¹, a zero-point energy of 12.4 meV per atom, and at 298 K an entropy of 63.6 and a heat capacity of 24.5 J/(K·mol of atoms). The lowest gap in the spectrum runs from 72 to 116 cm⁻¹.", "It's calculated as a metal, without LO–TO splitting, so if the real crystal has a gap, the top of each band of modes may be too low.", "The forces are those of its calculated ferromagnetic order at 0 K.", "The dispersion's lines are in the reciprocal axes of the conventional cell, and run from Γ up to the wave that doubles the primitive cell. A point with * is interpolated, which is least sure for the lowest branches, and can make a real mode imaginary. Here the interpolation may well make the lowest modes too soft.", "The remaining notes are on the crystal's structure and ground state.", "The magnetic order is undecided, since the lowest states are too close to rank with confidence.", "The Mn ions lie on a symmetry axis and, by a rough count from the net moment, may have their d level partly filled. Uniform strains that split it led to no clearly lower state, but no run started from a Jahn–Teller distortion that alternates from ion to ion. So r²SCAN+U+rVV10 could have missed a gap that needs such a distortion, or an order of the orbitals or charges.", "The crystal comes out as a metal with its U, which suits insulators: a U favours moments, and an order of charges or orbitals that would open a gap can be missed.", "Spin–orbit coupling takes the ground state's density of states at the Fermi level from 0.54 to 0.41 per eV per atom."]}, "run_times": {"this_property": ["Our DFT code, r²SCAN+U+rVV10 single point, 59 runs (spin-polarised): from 3.6 min (13 atoms, 256 k-points) to 80 min (26 atoms, 64 k-points) on 16 vCPUs, summing to 37 h.", "Our DFT code, r²SCAN+U+rVV10 single point, 18 runs (spin-polarised): from 30 min (26 atoms, 128 k-points) to 44 min (39 atoms, 36 k-points) on 32 vCPUs (Intel Xeon), summing to 12 h.", "phonopy, phonon spectrum and thermal properties from given force constants (13 atoms): 2 s on 4 vCPUs (AMD EPYC).", "phonopy, phonon density of states from given force constants (13 atoms): 2 s on 4 vCPUs (AMD EPYC).", "phonopy, phonon dispersion from given force constants (13 atoms): 2 s on 4 vCPUs (AMD EPYC).", "Together these used 961 vCPU-hours."]}}